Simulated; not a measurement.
{"formula": "SrTiV2O8", "space_group": "C2/c", "property": "electric field gradients and quadrupole couplings", "method": {"name": "r²SCAN", "program": "dft", "known_error": "In our tests on 74 crystals, 83 quadrupole couplings of various elements lay typically 10% from the measured ones, and within 25% four times in five, though small ones can be far off."}, "notes": ["The gradients are for atoms at rest. Vzz is the tensor's principal value of largest size. A coupling is the size of eQVzz/h, for the isotope's tabulated quadrupole moment Q (Stone, IAEA, INDC(NDS)-0833, 2021). A site's number counts its element's sites in the structure's order.", "The remaining notes are on the crystal's structure and ground state.", "In our tests on thirteen oxides of pentavalent V, the gap in r²SCAN was from 13% narrower than the measured one to 30% wider, and more often wider."], "values": {"sites": {"Sr": {"Vzz_1e21_V_per_m2": -4.8, "asymmetry": 0.23, "isotope": "87Sr", "quadrupole_coupling_size_MHz": 35.4, "highest_NQR_line_MHz": 5.87}, "Ti": {"Vzz_1e21_V_per_m2": -2.55, "asymmetry": 0.52, "isotope": "49Ti", "quadrupole_coupling_size_MHz": 15.2, "highest_NQR_line_MHz": 3.17}, "V": {"Vzz_1e21_V_per_m2": 1.67, "asymmetry": 0.4, "Vzz_axis": "at 50° to its shortest bond (to O)", "isotope": "51V", "quadrupole_coupling_size_MHz": 2.1, "highest_NQR_line_MHz": 0.443}, "O1": {"Vzz_1e21_V_per_m2": -0.65, "asymmetry": 0.38, "isotope": "17O", "quadrupole_coupling_size_MHz": 0.404, "highest_NQR_line_MHz": 0.118}, "O2": {"Vzz_1e21_V_per_m2": 2.88, "asymmetry": 0.15, "isotope": "17O", "quadrupole_coupling_size_MHz": 1.78, "highest_NQR_line_MHz": 0.532}, "O3": {"Vzz_1e21_V_per_m2": 3.16, "asymmetry": 0.1, "isotope": "17O", "quadrupole_coupling_size_MHz": 1.95, "highest_NQR_line_MHz": 0.585}, "O4": {"Vzz_1e21_V_per_m2": 2.65, "asymmetry": 0.51, "isotope": "17O", "quadrupole_coupling_size_MHz": 1.64, "highest_NQR_line_MHz": 0.47}}}, "structure": {"cell": {"a": 16.464, "b": 5.579, "c": 8.578, "beta": 119.74}, "sites": [["Sr", "4e", 0, 0.6674, 0.25], ["Ti", "4c", 0.25, 0.25, 0], ["V", "8f", 0.1427, 0.2296, 0.2613], ["O", "8f", 0.0376, 0.2829, 0.0904], ["O", "8f", 0.1402, 0.0486, 0.8536], ["O", "8f", 0.1661, 0.4703, 0.4082], ["O", "8f", 0.2229, 0.2248, 0.1923]], "relaxed_in": "r²SCAN", "starting_structure": "a guess, made by putting other elements into another crystal's structure, and relaxing or resizing it with learned potentials"}, "ground_state": {"method": "r²SCAN", "program": "dft", "energy_above_hull_meV_per_atom": 0, "magnetic_order": "none"}, "notes_on_the_results": {"notes": ["By Löwdin's projections, V's d orbitals hold 3.26 electrons, and dxy + dx²−y² − (dxz + dyz)/2 − dz² is 0.00, with z along the axis of Vzz. These counts move charge from anions to cations, so they compare only between sites with like neighbours, and to about 0.03 electron. A positive imbalance makes Vzz more positive, but uneven p orbitals, which aren't counted, often outweigh it."]}, "run_times": {"this_property": ["r²SCAN single point with electric field gradients (24 atoms, 120 k-points): 11 s on 16 vCPUs (AMD EPYC).", "r²SCAN single point (24 atoms, 120 k-points): 17 s on 16 vCPUs (AMD EPYC).", "Together these used 7.5 vCPU-minutes."]}}